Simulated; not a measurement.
{"series": "Core levels after adsorption of oxidants on bare C54-TiSi₂(001)", "what_changes": "the oxidant", "about": "These values are gathered from the members' own records, and the series may have further members that aren't given here. A pair of members is compared in the methods that have both. The methods disagree on it if two put it in opposite orders, each by more than any stated margin, and it's otherwise too close to tell if one is within that margin. Signs are counted likewise. A percentage is null where the mean size is within the margin. Agreement between methods doesn't show that they're right.", "quantities": [{"quantity": "O 1s binding energy from the Fermi level, in eV", "methods_and_checks": ["Plane-wave PAW DFT in VASP 6.6.1, as the difference of total energies with and without a core hole, corrected on a surface for the hole's periodic images. Each functional takes the same structure, which r²SCAN+rVV10 in our DFT code relaxed, mostly from a learned potential's proposal. Each element's binding energies are tied to one measured line, so the functionals' agreement on their size shows little, and it's their changes between members that test them. The runs have a frozen core, and on our test molecules r²SCAN's 2p shifts of Al, Si, P and S were on average 6 to 7% larger than all-electron PySCF's, by up to 0.6 eV, and some metals' were off by as large a share or more. A small shift whose initial- and final-state parts nearly cancel can be off by a larger one. A member with unlike atoms of an element gives the sort that its note names. Unless the quantity names an element, that atom can be of another element from one member to the next, as the one that binds comes first. Outside metals each face has its own zero, its vacuum level, so a change of binding energy between faces includes that of their potentials, and spectra wouldn't show it as it stands. Members can differ in their site and coverage, and their own records have the known errors."], "members": [{"member": "H2O", "note": "1s of O in H2O, bonded to 2 H, and to Ti of the surface; its sort is unchecked against measurements", "r²SCAN": 534.35, "RPBE": 534.15, "PBEsol": 534.16}, {"member": "H2O2", "note": "1s of O in H2O2, bonded to H and O, and to Ti of the surface; its sort is unchecked against measurements", "r²SCAN": 533.18, "RPBE": 533.04, "PBEsol": 533.14}, {"member": "O2", "note": "1s of O in O2, bonded to O, and to Ti of the surface; its sort is unchecked against measurements", "r²SCAN": 531.17, "RPBE": 531.14, "PBEsol": 531.31}, {"member": "N2O", "note": "1s of O in N2O, bonded to N, and to Ti of the surface; its sort is unchecked against measurements", "r²SCAN": 531.07, "RPBE": 531.07, "PBEsol": 531.24}], "agreement": {"margin": 0.1, "all methods": {"on_each_member's_sign": {"agree": 4, "disagree": 0}, "on_each_pair's_order": {"agree": 5, "disagree": 0, "too_close_to_tell": 1}}, "RPBE against r²SCAN": {"on_each_member's_sign": {"agree": 4, "disagree": 0}, "on_each_pair's_order": {"agree": 5, "disagree": 0, "too_close_to_tell": 1}, "mean_difference": -0.0925, "mean_absolute_difference_as_percent_of_the_mean_size": 0.0, "mean_absolute_difference_in_changes_between_members_as_percent_of_their_mean_size": 6.0}, "PBEsol against r²SCAN": {"on_each_member's_sign": {"agree": 4, "disagree": 0}, "on_each_pair's_order": {"agree": 5, "disagree": 0, "too_close_to_tell": 1}, "mean_difference": 0.02, "mean_absolute_difference_as_percent_of_the_mean_size": 0.0, "mean_absolute_difference_in_changes_between_members_as_percent_of_their_mean_size": 10.6}}}, {"quantity": "shift of the named atom's line from the free molecule's, in eV", "methods_and_checks": ["Plane-wave PAW DFT in VASP 6.6.1, as the difference of total energies with and without a core hole, corrected on a surface for the hole's periodic images. Each functional takes the same structure, which r²SCAN+rVV10 in our DFT code relaxed, mostly from a learned potential's proposal. Each element's binding energies are tied to one measured line, so the functionals' agreement on their size shows little, and it's their changes between members that test them. The runs have a frozen core, and on our test molecules r²SCAN's 2p shifts of Al, Si, P and S were on average 6 to 7% larger than all-electron PySCF's, by up to 0.6 eV, and some metals' were off by as large a share or more. A small shift whose initial- and final-state parts nearly cancel can be off by a larger one. A member with unlike atoms of an element gives the sort that its note names. Unless the quantity names an element, that atom can be of another element from one member to the next, as the one that binds comes first. Outside metals each face has its own zero, its vacuum level, so a change of binding energy between faces includes that of their potentials, and spectra wouldn't show it as it stands. Members can differ in their site and coverage, and their own records have the known errors."], "members": [{"member": "H2O", "note": "1s of O in H2O, bonded to 2 H, and to Ti of the surface; counted from free H2O's O bonded to 2 H; its sort is unchecked against measurements", "r²SCAN": -1.79, "RPBE": -2.09, "PBEsol": -1.9}, {"member": "H2O2", "note": "1s of O in H2O2, bonded to H and O, and to Ti of the surface; counted from free H2O2's O bonded to H and O; its sort is unchecked against measurements", "r²SCAN": -3.94, "RPBE": -4.15, "PBEsol": -3.98}, {"member": "N2O", "note": "1s of O in N2O, bonded to N, and to Ti of the surface; counted from free N2O's O bonded to N; its sort is unchecked against measurements", "r²SCAN": -6.97, "RPBE": -6.91, "PBEsol": -6.73}], "agreement": {"margin": 0.1, "all methods": {"on_each_member's_sign": {"agree": 3, "disagree": 0}, "on_each_pair's_order": {"agree": 3, "disagree": 0}}, "RPBE against r²SCAN": {"on_each_member's_sign": {"agree": 3, "disagree": 0}, "on_each_pair's_order": {"agree": 3, "disagree": 0}, "mean_difference": -0.15, "mean_absolute_difference_as_percent_of_the_mean_size": 4.5, "mean_absolute_difference_in_changes_between_members_as_percent_of_their_mean_size": 6.9}, "PBEsol against r²SCAN": {"on_each_member's_sign": {"agree": 3, "disagree": 0}, "on_each_pair's_order": {"agree": 3, "disagree": 0}, "mean_difference": 0.03, "mean_absolute_difference_as_percent_of_the_mean_size": 3.1, "mean_absolute_difference_in_changes_between_members_as_percent_of_their_mean_size": 6.8}}}, {"quantity": "shift from the substrate's own line, of a surface atom that the species has changed, in eV", "methods_and_checks": ["Plane-wave PAW DFT in VASP 6.6.1, as the difference of total energies with and without a core hole, corrected on a surface for the hole's periodic images. Each functional takes the same structure, which r²SCAN+rVV10 in our DFT code relaxed, mostly from a learned potential's proposal. Each element's binding energies are tied to one measured line, so the functionals' agreement on their size shows little, and it's their changes between members that test them. The runs have a frozen core, and on our test molecules r²SCAN's 2p shifts of Al, Si, P and S were on average 6 to 7% larger than all-electron PySCF's, by up to 0.6 eV, and some metals' were off by as large a share or more. A small shift whose initial- and final-state parts nearly cancel can be off by a larger one. A member with unlike atoms of an element gives the sort that its note names. Unless the quantity names an element, that atom can be of another element from one member to the next, as the one that binds comes first. Outside metals each face has its own zero, its vacuum level, so a change of binding energy between faces includes that of their potentials, and spectra wouldn't show it as it stands. Members can differ in their site and coverage, and their own records have the known errors."], "members": [{"member": "H2O", "note": "2p3/2 of surface Ti bonded to 8 Si, and to O of the species; its sort is unchecked against measurements", "r²SCAN": 0.65, "RPBE": 0.6, "PBEsol": 0.61}, {"member": "H2O2", "note": "2p3/2 of surface Ti bonded to 8 Si, and to O of the species; its sort is unchecked against measurements", "r²SCAN": 0.61, "RPBE": 0.57, "PBEsol": 0.57}, {"member": "O2", "note": "2p3/2 of surface Ti bonded to 8 Si, and to O of the species; its sort is unchecked against measurements", "r²SCAN": 0.84, "RPBE": 0.77, "PBEsol": 0.77}, {"member": "N2O", "note": "2p3/2 of surface Ti bonded to 7 Si, and to O and N of the species; its sort is unchecked against measurements", "r²SCAN": 0.76, "RPBE": 0.72, "PBEsol": 0.72}], "agreement": {"margin": 0.1, "all methods": {"on_each_member's_sign": {"agree": 4, "disagree": 0}, "on_each_pair's_order": {"agree": 4, "disagree": 0, "too_close_to_tell": 2}}, "RPBE against r²SCAN": {"on_each_member's_sign": {"agree": 4, "disagree": 0}, "on_each_pair's_order": {"agree": 4, "disagree": 0, "too_close_to_tell": 2}, "mean_difference": -0.05, "mean_absolute_difference_as_percent_of_the_mean_size": 7.0, "mean_absolute_difference_in_changes_between_members_as_percent_of_their_mean_size": 12.5}, "PBEsol against r²SCAN": {"on_each_member's_sign": {"agree": 4, "disagree": 0}, "on_each_pair's_order": {"agree": 4, "disagree": 0, "too_close_to_tell": 2}, "mean_difference": -0.0475, "mean_absolute_difference_as_percent_of_the_mean_size": 6.6, "mean_absolute_difference_in_changes_between_members_as_percent_of_their_mean_size": 11.2}}}]}